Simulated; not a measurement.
{"material": "amorphous SiO₂/largely crystalline HfO₂ with an oxide layer of 50% Eu and 50% Nb", "family": "dipole layers between amorphous silica and largely crystalline hafnia", "design": {"dopant": "Eu", "codopant": "Nb", "share": 50}, "added_cations_1e14_per_cm2": {"Eu": 3.63, "Nb": 3.63}, "method": "Learned potentials made this structure. NEP89 quenched the two films, and PET-MAD relaxed them, and then, with every mass set to 25 u, melted the middle of the stack at 5000 K, held it at 3200 K for 4.5 ps, cooled it to 1400 K in 9 ps and then to 100 K, and relaxed it. r²SCAN in VASP at 420 eV (PAW, Γ point, dipole correction) then relaxed it for up to 12 steps, towards 0.12 eV/Å. Atoms tagged 0 stayed where the potentials put them, and those tagged 2 moved as one body. A threshold shift is the vacuum step of a blank, which is the same stack with a layer of HfO₂, less this stack's. The learned potential is poor for open 4f shells, so it melted Y in place of Eu, and only the DFT relaxation tells the two apart. There Eu is trivalent, with its 4f electrons held in the core, so their levels are left out of the gap. Our DFT code has no PAW file of Eu, Gd or Yb with 4f in the core, so VASP calculated these cells. The undoped ones are our DFT code's.", "check_against_measurements": "This method missed its check: for six elements, differences between mean shifts were 0.32 V off, where 0.25 was allowed and predicting no change gives 0.44. That supports a large change's direction, and not its size. The other quantities are unchecked. No measured shift was compared for Eu. No measured shift was compared for Nb.", "limits": "There is no silicon channel, gate metal or fixed charge, and the layer was put at the interface by hand. The potentials have no explicit long-range electrostatics. PET-MAD's energies favour large dipoles more than r²SCAN's do, so it probably exaggerates differences between layers. The slab's free faces can set its gap. The melt's height is fixed by an assumed volume for each oxide, which the added thickness mostly repeats.", "note": "This is one small glass. Its step scatters from glass to glass by 0.6 to 1.2 V, depending on the layer, so only the mean of many is a prediction. A state's shares are of its weight inside VASP's PAW spheres, and another division would give other shares.", "zero_of_the_shifts": "The blank only adds HfO₂ to HfO₂, which should shift nothing, yet its vacuum step lies 0.26 ± 0.05 V from that of the stack with no layer, for an unknown cause. So the zero of these shifts is unsure by about that much, and those from the blank were mostly more negative than the measured ones. This layer's mean shift is negative from the blank and positive from the stack with no layer, so the calculation doesn't show which way it moves a threshold.", "threshold_shift_of_all_cells_V": {"mean": -0.213, "standard_error": 0.067, "cells": 127, "mean_from_the_stack_with_no_layer": 0.052}, "r2SCAN": {"vacuum_step_hafnia_less_silica_eV": -0.763, "slab_gap_eV": 2.968, "highest_filled_state_shares": {"O": 0.89, "Si": 0.0, "Hf": 0.04, "Nb": 0.01, "Eu": 0.06}, "lowest_empty_state_shares": {"O": 0.15, "Si": 0.0, "Hf": 0.05, "Nb": 0.78, "Eu": 0.02}, "threshold_shift_V": -0.235, "largest_force_left_eV_per_angstrom": 0.48, "dopants": {"Eu": {"effective_coordination_number": 5.03, "oxygen_bond_angstrom": 2.298, "share_of_its_oxygens_on_Si": 0.47, "share_of_its_oxygens_on_Hf": 0.47}, "Nb": {"effective_coordination_number": 5.1, "oxygen_bond_angstrom": 1.97, "share_of_its_oxygens_on_Si": 0.22, "share_of_its_oxygens_on_Hf": 0.61}}, "Si_O_Si_bridges": 43, "oxygens_on_one_Si": 10, "O_O_bonds": 0}, "structure_from_the_learned_potentials": {"cell_angstrom": [10.5, 10.5, 30.0], "elements": "O O Si Si Si Si O Si O O O Si O O O O O O O O Si Si Si Si O O O O O O O Si O O O O O O Si O Si O O O Si Si Si Si O O Si Si Si O O O Si O O O O O O Si Si Si O O O O O O Hf O O O Hf O Hf O O Hf Hf O Hf O O O O Hf O Hf Hf O O O O O O O O O O O O O O O O Hf O O Hf Hf O Hf O O O O Hf Hf Hf O Hf Hf Hf Hf O O O O O O Hf O O O O Hf Hf O O Hf Nb Nb O Eu Eu O Nb O O O O O Eu O O O Eu O O O O Nb O O", "tags": "010000111110011101010010010000100010011011011011111011111011000100110000112111222221222122211122112221212111111212222112121212211211222112112121111111111111111111111111", "positions_angstrom": [[1.488, 1.186, 7.157], [3.562, 1.141, 10.345], [5.208, 3.607, 6.501], [2.001, 6.512, 8.722], [0.108, 1.765, 7.851], [2.524, 10.424, 6.931], [1.813, 1.901, 11.904], [8.377, 1.458, 11.912], [4.481, 2.564, 12.176], [3.273, 0.13, 12.859], [8.094, 1.242, 13.467], [10.142, 4.735, 8.151], [2.964, 9.984, 8.45], [7.216, 8.255, 10.872], [1.679, 8.781, 12.031], [9.336, 7.982, 12.444], [0.076, 7.246, 5.357], [6.956, 7.284, 13.228], [6.92, 10.474, 6.369], [5.618, 9.685, 14.041], [5.449, 0.636, 6.703], [6.545, 5.991, 6.642], [4.428, 4.234, 12.005], [3.738, 6.014, 6.366], [5.057, 3.62, 8.117], [6.819, 3.88, 9.914], [7.717, 6.801, 5.886], [5.443, 2.107, 6.024], [2.614, 6.814, 5.533], [1.752, 9.341, 5.999], [2.267, 7.172, 10.116], [5.653, 4.68, 9.18], [9.348, 0.839, 7.342], [1.266, 7.563, 7.725], [5.321, 9.64, 10.167], [9.539, 5.99, 7.33], [3.376, 6.123, 7.951], [3.67, 7.146, 12.308], [8.174, 4.311, 10.635], [9.103, 8.836, 6.472], [2.065, 9.589, 13.369], [0.442, 1.902, 9.447], [10.342, 3.314, 7.371], [8.272, 3.055, 11.652], [8.2, 1.222, 15.103], [9.23, 7.217, 6.286], [3.341, 1.466, 11.917], [8.023, 7.256, 11.976], [4.621, 4.864, 10.449], [9.221, 4.395, 9.418], [0.493, 2.216, 11.052], [4.172, 0.146, 9.328], [2.196, 7.268, 11.729], [0.355, 3.794, 11.488], [8.133, 5.752, 11.371], [1.073, 6.224, 12.285], [1.285, 4.639, 12.55], [7.96, 9.428, 8.566], [9.934, 1.152, 11.638], [7.529, 0.449, 10.887], [6.523, 4.466, 6.075], [3.907, 4.44, 5.938], [3.986, 0.092, 6.183], [7.068, 9.643, 10.002], [1.427, 7.761, 6.109], [8.323, 10.082, 7.14], [8.026, 10.131, 15.394], [5.46, 4.792, 13.068], [5.176, 6.732, 6.175], [1.083, 5.178, 8.762], [6.45, 5.825, 8.293], [5.37, 0.556, 8.323], [7.693, 1.75, 20.487], [0.455, 7.061, 15.448], [7.55, 4.282, 22.821], [9.299, 5.829, 20.948], [5.875, 9.646, 19.167], [9.215, 0.502, 20.951], [7.551, 8.063, 24.199], [0.556, 6.816, 22.618], [4.051, 4.288, 22.83], [5.802, 5.399, 23.104], [4.049, 8.066, 24.205], [0.197, 7.967, 19.207], [5.801, 0.155, 23.112], [0.551, 4.287, 22.83], [9.301, 1.517, 24.592], [4.95, 7.603, 18.652], [2.3, 1.522, 24.6], [4.051, 2.818, 24.223], [5.801, 1.519, 24.59], [0.784, 6.554, 20.531], [7.377, 6.953, 20.531], [2.109, 2.742, 20.26], [2.301, 9.214, 24.636], [2.301, 3.967, 24.643], [9.753, 4.66, 17.087], [10.272, 9.107, 16.737], [9.297, 3.962, 24.641], [0.554, 9.541, 22.82], [4.043, 1.569, 22.637], [0.7, 0.388, 18.839], [2.299, 6.772, 24.583], [0.689, 9.867, 14.192], [7.549, 1.564, 22.635], [5.606, 9.887, 17.211], [1.879, 0.221, 16.554], [5.941, 5.654, 20.965], [0.664, 4.939, 19.255], [4.232, 6.794, 20.458], [4.122, 5.276, 19.1], [4.039, 6.817, 22.619], [9.04, 7.874, 17.87], [0.553, 8.064, 24.204], [5.803, 9.21, 24.631], [2.301, 0.16, 23.117], [7.551, 9.537, 22.813], [9.978, 2.449, 18.59], [9.392, 3.16, 20.796], [4.049, 9.541, 22.82], [2.017, 9.368, 19.238], [0.551, 2.817, 24.224], [3.788, 1.443, 20.425], [9.302, 6.767, 24.572], [6.263, 8.949, 15.678], [9.301, 5.398, 23.104], [2.3, 5.404, 23.108], [4.406, 6.199, 17.222], [3.862, 10.265, 19.278], [5.804, 3.964, 24.642], [5.827, 8.263, 20.843], [2.095, 0.283, 20.986], [5.799, 6.77, 24.57], [0.553, 1.569, 22.637], [7.551, 2.815, 24.22], [2.451, 5.524, 21.028], [8.807, 5.456, 14.567], [9.3, 9.208, 24.63], [2.449, 7.942, 20.515], [0.383, 1.682, 20.467], [9.302, 0.154, 23.113], [5.766, 0.721, 20.939], [7.549, 6.811, 22.616], [2.582, 4.077, 18.674], [9.249, 4.352, 19.162], [1.608, 8.941, 16.067], [5.676, 4.727, 16.695], [6.532, 5.535, 14.727], [9.368, 8.539, 14.501], [7.96, 7.666, 16.176], [10.366, 5.269, 15.433], [5.241, 7.162, 15.618], [2.813, 8.734, 14.569], [4.217, 2.591, 18.821], [1.69, 2.832, 17.184], [2.49, 8.258, 17.545], [5.24, 8.52, 12.399], [7.761, 8.604, 19.166], [8.322, 6.092, 18.749], [0.859, 4.296, 14.098], [6.131, 2.711, 17.596], [7.49, 3.478, 19.198], [9.726, 1.62, 15.72], [2.851, 4.43, 12.317], [7.044, 0.888, 18.83], [0.482, 1.508, 17.153], [2.649, 5.315, 17.036], [7.156, 2.209, 15.788]]}, "structure_after_r2SCAN": {"cell_angstrom": [10.5, 10.5, 30.0], "elements": "O O Si Si Si Si O Si O O O Si O O O O O O O O Si Si Si Si O O O O O O O Si O O O O O O Si O Si O O O Si Si Si Si O O Si Si Si O O O Si O O O O O O Si Si Si O O O O O O Hf O O O Hf O Hf O O Hf Hf O Hf O O O O Hf O Hf Hf O O O O O O O O O O O O O O O O Hf O O Hf Hf O Hf O O O O Hf Hf Hf O Hf Hf Hf Hf O O O O O O Hf O O O O Hf Hf O O Hf Nb Nb O Eu Eu O Nb O O O O O Eu O O O Eu O O O O Nb O O", "tags": "010000111110011101010010010000100010011011011011111011111011000100110000112111222221222122211122112221212111111212222112121212211211222112112121111111111111111111111111", "positions_angstrom": [[1.488, 1.186, 7.157], [3.642, 1.241, 10.286], [5.208, 3.607, 6.501], [2.001, 6.512, 8.722], [0.108, 1.765, 7.851], [2.524, 10.424, 6.931], [1.852, 1.951, 11.834], [8.39, 1.437, 11.83], [4.514, 2.695, 12.145], [3.359, 0.242, 12.772], [8.107, 1.132, 13.366], [10.142, 4.735, 8.151], [2.964, 9.984, 8.45], [7.182, 8.215, 10.779], [1.726, 8.87, 11.981], [9.414, 8.098, 12.195], [0.076, 7.246, 5.357], [7.129, 7.395, 13.183], [6.92, 10.474, 6.369], [5.724, 9.822, 13.938], [5.449, 0.636, 6.703], [6.545, 5.991, 6.642], [4.432, 4.366, 11.972], [3.738, 6.014, 6.366], [5.057, 3.62, 8.117], [6.796, 3.87, 9.936], [7.717, 6.801, 5.886], [5.443, 2.107, 6.024], [2.614, 6.814, 5.533], [1.752, 9.341, 5.999], [2.235, 7.197, 10.108], [5.653, 4.68, 9.18], [9.348, 0.839, 7.342], [1.266, 7.563, 7.725], [5.298, 9.633, 10.158], [9.539, 5.99, 7.33], [3.376, 6.123, 7.951], [3.6, 7.11, 12.325], [8.169, 4.311, 10.621], [9.103, 8.836, 6.472], [2.136, 9.737, 13.275], [0.46, 1.92, 9.429], [10.342, 3.314, 7.371], [8.278, 3.039, 11.621], [8.164, 1.357, 14.986], [9.23, 7.217, 6.286], [3.399, 1.586, 11.848], [8.101, 7.297, 11.859], [4.625, 4.964, 10.412], [9.195, 4.383, 9.392], [0.509, 2.246, 11.021], [4.172, 0.146, 9.328], [2.152, 7.317, 11.717], [0.34, 3.822, 11.444], [8.159, 5.758, 11.345], [1.017, 6.273, 12.256], [1.28, 4.685, 12.483], [7.96, 9.428, 8.566], [9.958, 1.164, 11.589], [7.536, 0.435, 10.821], [6.523, 4.466, 6.075], [3.907, 4.44, 5.938], [3.986, 0.092, 6.183], [7.044, 9.629, 9.964], [1.427, 7.761, 6.109], [8.323, 10.082, 7.14], [7.949, 10.319, 15.459], [5.464, 4.963, 13.014], [5.176, 6.732, 6.175], [1.083, 5.178, 8.762], [6.45, 5.825, 8.293], [5.37, 0.556, 8.323], [7.642, 2.018, 20.273], [0.546, 7.256, 15.283], [7.474, 4.587, 22.577], [9.226, 6.084, 20.702], [5.823, 9.912, 19.003], [9.131, 0.771, 20.764], [7.474, 8.368, 23.956], [0.479, 7.121, 22.375], [3.974, 4.592, 22.587], [5.724, 5.703, 22.86], [3.972, 8.37, 23.962], [0.134, 8.169, 18.926], [5.724, 0.459, 22.869], [0.474, 4.592, 22.586], [9.224, 1.822, 24.349], [5.005, 7.763, 18.42], [2.223, 1.826, 24.356], [3.974, 3.122, 23.98], [5.724, 1.824, 24.347], [0.734, 6.832, 20.295], [7.249, 7.21, 20.286], [2.017, 2.987, 19.999], [2.224, 9.519, 24.393], [2.224, 4.271, 24.4], [9.708, 4.806, 16.949], [10.218, 9.299, 16.498], [9.22, 4.267, 24.398], [0.477, 9.846, 22.577], [3.966, 1.873, 22.393], [0.486, 0.5, 18.765], [2.222, 7.076, 24.34], [0.794, 10.081, 14.122], [7.472, 1.869, 22.391], [5.502, 10.16, 17.062], [1.914, 0.163, 16.798], [5.825, 5.913, 20.722], [0.638, 5.197, 19.05], [4.123, 7.06, 20.212], [3.83, 5.583, 18.828], [3.962, 7.122, 22.376], [8.978, 8.162, 17.707], [0.476, 8.369, 23.961], [5.726, 9.515, 24.388], [2.224, 0.465, 22.874], [7.474, 9.842, 22.57], [9.959, 2.63, 18.411], [9.329, 3.4, 20.589], [3.972, 9.846, 22.577], [2.004, 9.665, 18.908], [0.474, 3.122, 23.981], [3.706, 1.71, 20.212], [9.225, 7.072, 24.328], [6.227, 9.128, 15.627], [9.224, 5.702, 22.86], [2.224, 5.709, 22.865], [4.227, 6.435, 16.985], [3.817, 10.524, 19.086], [5.727, 4.268, 24.399], [5.718, 8.531, 20.623], [2.043, 0.56, 20.75], [5.722, 7.075, 24.327], [0.476, 1.874, 22.394], [7.474, 3.12, 23.977], [2.371, 5.842, 20.846], [9.012, 5.636, 14.435], [9.223, 9.512, 24.386], [2.388, 8.216, 20.184], [0.317, 1.909, 20.275], [9.225, 0.459, 22.87], [5.694, 1.0, 20.703], [7.472, 7.115, 22.373], [2.442, 4.247, 18.364], [9.184, 4.615, 18.96], [1.612, 8.948, 15.908], [5.515, 4.927, 16.57], [6.651, 5.642, 14.724], [9.302, 8.713, 14.313], [7.911, 7.815, 16.003], [10.553, 5.389, 15.365], [5.231, 7.342, 15.444], [2.906, 8.862, 14.445], [4.099, 2.851, 18.603], [1.643, 2.886, 16.916], [2.54, 8.198, 17.356], [5.245, 8.472, 12.404], [7.683, 8.879, 18.973], [8.244, 6.385, 18.524], [0.943, 4.298, 14.031], [6.02, 2.847, 17.363], [7.425, 3.701, 18.954], [9.693, 1.752, 15.534], [2.835, 4.497, 12.192], [7.033, 1.096, 18.641], [0.405, 1.559, 17.015], [2.474, 5.423, 16.664], [7.161, 2.461, 15.517]]}, "run_times": ["melt and quench of 2 cells with the learned potential PET-MAD, 64 runs (168 atoms): 2,501 to 6,194 s each on 4 vCPUs (AMD EPYC, Intel Xeon).", "r²SCAN relaxation in VASP, 128 runs (168 atoms): 1,434 to 18,487 s each on 16 vCPUs (AMD EPYC, Intel Xeon).", "HSE06 single point in VASP, 4 runs (168 atoms): 1,682 to 2,807 s each on 16 vCPUs (AMD EPYC, Intel Xeon)."]}